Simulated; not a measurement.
{"material": "amorphous Hf₀.₈Ba₀.₂O₁.₈ on 4H-SiC", "family": "amorphous insulators on GaN and silicon carbide", "design": {"channel": "4H-SiC", "host": "Hf", "guest": "Ba", "share": 0.2, "nitrogen": 0}, "what": "one periodic stack of amorphous Hf₀.₈Ba₀.₂O₁.₈ and 4H-SiC(0001), with two interfaces", "formula": "Ba7Hf28C120H24O75Si120", "method": "Quenched from the melt with the learned potential PET-MAD, and partly relaxed in r²SCAN with the channel's inner planes held. The barriers use this stack's line-up, HSE06 edges for the channel, and dielectric-dependent PBE0 edges for the vibrating glass. The channel is two mirrored halves, whose backs are capped with hydrogen and face each other across a gap.", "check_against_measurements": {"summary": "Barriers for holes were compared with 18 photoemission values from three groups, mostly of simple oxides on GaN. A change of insulator within one group's values was 0.63 eV off, against 1.03 eV for predicting no change, but among the metal oxides alone it was hardly better than predicting no change. Barriers for electrons failed the same check (1.6 eV off, no better than no change), and oxynitrides, the interface's own dipole and the other properties are unchecked.", "properties": {"barrier for holes": {"bar": "missed, with an error in a change of 0.63 eV, where 0.5 was allowed and predicting no change gives 1.03", "least_change_taken_as_resolved": "0.65 eV"}}, "failed": {"barrier for electrons": "an error in a change of 1.63 eV, against a bar of 0.50 and 1.60 for predicting no change"}}, "known_limit": "Against 12 measured cases on GaN and SiC, ten of this method's conduction edges were within about 0.8 eV, as often high as low. MgO's was about 3 eV too low, and that of an oxide of Al and Ti 1.5 eV too high. So a change in the barrier for electrons between insulators was no better than predicting none.", "caveats": ["By our own rule, a cell is partly crystallised if its cations' strongest Bragg peak is over half a perfect crystal's. Glassy ones have 0.15 to 0.4 of it, and some lie between.", "The hybrid's gaps of these glasses can miss those of real films by about 2 eV either way. Silica's is 9.9 eV against a measured 8.9 (Afanas'ev and Stesmans, 2000), and MgO's barriers on GaN are 2.3 eV for holes and 0.1 for electrons, against a measured 1.2 and 2.8 (Supardan and colleagues, 2019)."], "against_photoemission": "This very pair wasn't compared. In the check's HfO₂ on 4H-SiC, the insulator's conduction edge over the channel's valence edge is 0.23 eV above one group's measured value, and the barrier for holes is 0.57 eV above one group's measured value. This design may miss by another amount.", "quench_ps": 13.8, "partly_crystallised": false, "strongest_bragg_peak_of_the_cations": 0.287, "barriers_ev": {"electrons": 1.006, "holes": 2.014}, "r2scan_gap_at_one_k_point_ev": 2.3, "largest_force_left_ev_angstrom": 0.1, "structure_from_learned_potential": {"lattice_angstrom": [[9.228, 5.328, 0.0], [-9.228, 5.328, 0.0], [0.0, 0.0, 46.223]], "sites_fractional": [["Si", 0.0011, 0.5022, 0.5924], ["Si", 0.1651, 0.8351, 0.5923], ["Si", 0.9952, 0.9977, 0.5942], ["Si", 0.1622, 0.3337, 0.5925], ["Si", 0.332, 0.6716, 0.593], ["Si", 0.3298, 0.1707, 0.5917], ["Si", 0.4956, 0.5049, 0.5934], ["Si", 0.6626, 0.8355, 0.5937], ["Si", 0.4946, 0.0031, 0.5907], ["Si", 0.6643, 0.3353, 0.5934], ["Si", 0.8272, 0.664, 0.5932], ["Si", 0.8296, 0.1689, 0.5918], ["C", 0.1655, 0.6693, 0.5791], ["C", 0.3283, 0.0027, 0.5784], ["C", 0.1612, 0.1663, 0.5795], ["C", 0.3291, 0.5018, 0.5797], ["C", 0.4981, 0.8364, 0.579], ["C", 0.4983, 0.3376, 0.5798], ["C", 0.6634, 0.6687, 0.5795], ["C", 0.8308, 0.0012, 0.5801], ["C", 0.6638, 0.1692, 0.5788], ["C", 0.8323, 0.5002, 0.5798], ["C", 0.996, 0.8319, 0.58], ["C", 0.9975, 0.3344, 0.5789], ["Si", 0.1665, 0.6671, 0.5383], ["Si", 0.3322, 0.0003, 0.5379], ["Si", 0.1653, 0.1663, 0.5384], ["Si", 0.3328, 0.5004, 0.5386], ["Si", 0.4999, 0.8335, 0.5383], ["Si", 0.5, 0.3344, 0.5386], ["Si", 0.666, 0.667, 0.5386], ["Si", 0.8329, 0.9999, 0.5387], ["Si", 0.6664, 0.1674, 0.5381], ["Si", 0.8331, 0.5, 0.5386], ["Si", 0.9991, 0.8329, 0.5387], ["Si", 0.9997, 0.3336, 0.5382], ["C", 0.1667, 0.5, 0.5249], ["C", 0.3333, 0.8333, 0.5249], ["C", 0.1667, 1.0, 0.5249], ["C", 0.3333, 0.3333, 0.5249], ["C", 0.5, 0.6667, 0.5249], ["C", 0.5, 0.1667, 0.5249], ["C", 0.6667, 0.5, 0.5249], ["C", 0.8333, 0.8333, 0.5249], ["C", 0.6667, 1.0, 0.5249], ["C", 0.8333, 0.3333, 0.5249], ["C", 0.0, 0.6667, 0.5249], ["C", 0.0, 0.1667, 0.5249], ["Si", 0.1667, 0.5, 0.4839], ["Si", 0.3333, 0.8333, 0.4839], ["Si", 0.1667, 1.0, 0.4839], ["Si", 0.3333, 0.3333, 0.4839], ["Si", 0.5, 0.6667, 0.4839], ["Si", 0.5, 0.1667, 0.4839], ["Si", 0.6667, 0.5, 0.4839], ["Si", 0.8333, 0.8333, 0.4839], ["Si", 0.6667, 1.0, 0.4839], ["Si", 0.8333, 0.3333, 0.4839], ["Si", 0.0, 0.6667, 0.4839], ["Si", 0.0, 0.1667, 0.4839], ["C", 0.1667, 0.6667, 0.4703], ["C", 0.3333, 0.0, 0.4703], ["C", 0.1667, 0.1667, 0.4703], ["C", 0.3333, 0.5, 0.4703], ["C", 0.5, 0.8333, 0.4703], ["C", 0.5, 0.3333, 0.4703], ["C", 0.6667, 0.6667, 0.4703], ["C", 0.8333, 0.0, 0.4703], ["C", 0.6667, 0.1667, 0.4703], ["C", 0.8333, 0.5, 0.4703], ["C", 0.0, 0.8333, 0.4703], ["C", 0.0, 0.3333, 0.4703], ["Si", 0.1667, 0.6667, 0.4294], ["Si", 0.3333, 0.0, 0.4294], ["Si", 0.1667, 0.1667, 0.4294], ["Si", 0.3333, 0.5, 0.4294], ["Si", 0.5, 0.8333, 0.4294], ["Si", 0.5, 0.3333, 0.4294], ["Si", 0.6667, 0.6667, 0.4294], ["Si", 0.8333, 0.0, 0.4294], ["Si", 0.6667, 0.1667, 0.4294], ["Si", 0.8333, 0.5, 0.4294], ["Si", 0.0, 0.8333, 0.4294], ["Si", 0.0, 0.3333, 0.4294], ["C", 1.0, 0.5, 0.416], ["C", 0.1667, 0.8333, 0.416], ["C", 0.0, 0.0, 0.416], ["C", 0.1667, 0.3333, 0.416], ["C", 0.3333, 0.6667, 0.416], ["C", 0.3333, 0.1667, 0.416], ["C", 0.5, 0.5, 0.416], ["C", 0.6667, 0.8333, 0.416], ["C", 0.5, 1.0, 0.416], ["C", 0.6667, 0.3333, 0.416], ["C", 0.8333, 0.6667, 0.416], ["C", 0.8333, 0.1667, 0.416], ["Si", 1.0, 0.5, 0.375], ["Si", 0.1667, 0.8333, 0.375], ["Si", 0.0, 0.0, 0.375], ["Si", 0.1667, 0.3333, 0.375], ["Si", 0.3333, 0.6667, 0.375], ["Si", 0.3333, 0.1667, 0.375], ["Si", 0.5, 0.5, 0.375], ["Si", 0.6667, 0.8333, 0.375], ["Si", 0.5, 1.0, 0.375], ["Si", 0.6667, 0.3333, 0.375], ["Si", 0.8333, 0.6667, 0.375], ["Si", 0.8333, 0.1667, 0.375], ["C", 0.1667, 0.6667, 0.3613], ["C", 0.3333, 0.0, 0.3613], ["C", 0.1667, 0.1667, 0.3613], ["C", 0.3333, 0.5, 0.3613], ["C", 0.5, 0.8333, 0.3613], ["C", 0.5, 0.3333, 0.3613], ["C", 0.6667, 0.6667, 0.3613], ["C", 0.8333, 0.0, 0.3613], ["C", 0.6667, 0.1667, 0.3613], ["C", 0.8333, 0.5, 0.3613], ["C", 0.0, 0.8333, 0.3613], ["C", 0.0, 0.3333, 0.3613], ["H", 0.1667, 0.6667, 0.3382], ["H", 0.3333, 0.0, 0.3382], ["H", 0.1667, 0.1667, 0.3382], ["H", 0.3333, 0.5, 0.3382], ["H", 0.5, 0.8333, 0.3382], ["H", 0.5, 0.3333, 0.3382], ["H", 0.6667, 0.6667, 0.3382], ["H", 0.8333, 0.0, 0.3382], ["H", 0.6667, 0.1667, 0.3382], ["H", 0.8333, 0.5, 0.3382], ["H", 0.0, 0.8333, 0.3382], ["H", 0.0, 0.3333, 0.3382], ["Si", 0.0026, 0.5039, 0.9986], ["Si", 0.1667, 0.8357, 0.9981], ["Si", 0.9972, 0.0032, 0.0007], ["Si", 0.1692, 0.3366, 0.0077], ["Si", 0.3358, 0.6708, 0.9973], ["Si", 0.3353, 0.1675, 0.0004], ["Si", 0.4992, 0.4974, 0.9966], ["Si", 0.6666, 0.8439, 0.998], ["Si", 0.5019, 0.0045, 0.9993], ["Si", 0.6662, 0.3318, 0.0005], ["Si", 0.8329, 0.6618, 0.9972], ["Si", 0.8343, 0.1686, 0.0007], ["C", 0.1679, 0.6697, 0.012], ["C", 0.3327, 0.0001, 0.0132], ["C", 0.1682, 0.168, 0.0141], ["C", 0.3363, 0.5037, 0.0128], ["C", 0.4993, 0.8363, 0.0129], ["C", 0.5005, 0.3341, 0.0134], ["C", 0.667, 0.67, 0.0103], ["C", 0.8333, 0.0026, 0.0142], ["C", 0.6678, 0.168, 0.0143], ["C", 0.8341, 0.4992, 0.0132], ["C", 0.9984, 0.8333, 0.012], ["C", 0.0019, 0.337, 0.0135], ["Si", 0.1671, 0.6681, 0.0535], ["Si", 0.3334, 0.9994, 0.0542], ["Si", 0.1671, 0.1664, 0.0554], ["Si", 0.335, 0.5017, 0.0546], ["Si", 0.4998, 0.834, 0.0538], ["Si", 0.5006, 0.3338, 0.0542], ["Si", 0.667, 0.6674, 0.0528], ["Si", 0.8323, 0.9994, 0.0546], ["Si", 0.6663, 0.1664, 0.0546], ["Si", 0.8335, 0.5004, 0.0541], ["Si", 0.999, 0.8323, 0.0537], ["Si", 0.9997, 0.3343, 0.0552], ["C", 0.1667, 0.5, 0.068], ["C", 0.3333, 0.8333, 0.068], ["C", 0.1667, 1.0, 0.068], ["C", 0.3333, 0.3333, 0.068], ["C", 0.5, 0.6667, 0.068], ["C", 0.5, 0.1667, 0.068], ["C", 0.6667, 0.5, 0.068], ["C", 0.8333, 0.8333, 0.068], ["C", 0.6667, 1.0, 0.068], ["C", 0.8333, 0.3333, 0.068], ["C", 0.0, 0.6667, 0.068], ["C", 0.0, 0.1667, 0.068], ["Si", 0.1667, 0.5, 0.1089], ["Si", 0.3333, 0.8333, 0.1089], ["Si", 0.1667, 1.0, 0.1089], ["Si", 0.3333, 0.3333, 0.1089], ["Si", 0.5, 0.6667, 0.1089], ["Si", 0.5, 0.1667, 0.1089], ["Si", 0.6667, 0.5, 0.1089], ["Si", 0.8333, 0.8333, 0.1089], ["Si", 0.6667, 1.0, 0.1089], ["Si", 0.8333, 0.3333, 0.1089], ["Si", 0.0, 0.6667, 0.1089], ["Si", 0.0, 0.1667, 0.1089], ["C", 0.1667, 0.6667, 0.1226], ["C", 0.3333, 0.0, 0.1226], ["C", 0.1667, 0.1667, 0.1226], ["C", 0.3333, 0.5, 0.1226], ["C", 0.5, 0.8333, 0.1226], ["C", 0.5, 0.3333, 0.1226], ["C", 0.6667, 0.6667, 0.1226], ["C", 0.8333, 0.0, 0.1226], ["C", 0.6667, 0.1667, 0.1226], ["C", 0.8333, 0.5, 0.1226], ["C", 0.0, 0.8333, 0.1226], ["C", 0.0, 0.3333, 0.1226], ["Si", 0.1667, 0.6667, 0.1634], ["Si", 0.3333, 0.0, 0.1634], ["Si", 0.1667, 0.1667, 0.1634], ["Si", 0.3333, 0.5, 0.1634], ["Si", 0.5, 0.8333, 0.1634], ["Si", 0.5, 0.3333, 0.1634], ["Si", 0.6667, 0.6667, 0.1634], ["Si", 0.8333, 0.0, 0.1634], ["Si", 0.6667, 0.1667, 0.1634], ["Si", 0.8333, 0.5, 0.1634], ["Si", 0.0, 0.8333, 0.1634], ["Si", 0.0, 0.3333, 0.1634], ["C", 1.0, 0.5, 0.1769], ["C", 0.1667, 0.8333, 0.1769], ["C", 0.0, 0.0, 0.1769], ["C", 0.1667, 0.3333, 0.1769], ["C", 0.3333, 0.6667, 0.1769], ["C", 0.3333, 0.1667, 0.1769], ["C", 0.5, 0.5, 0.1769], ["C", 0.6667, 0.8333, 0.1769], ["C", 0.5, 1.0, 0.1769], ["C", 0.6667, 0.3333, 0.1769], ["C", 0.8333, 0.6667, 0.1769], ["C", 0.8333, 0.1667, 0.1769], ["Si", 1.0, 0.5, 0.2179], ["Si", 0.1667, 0.8333, 0.2179], ["Si", 0.0, 0.0, 0.2179], ["Si", 0.1667, 0.3333, 0.2179], ["Si", 0.3333, 0.6667, 0.2179], ["Si", 0.3333, 0.1667, 0.2179], ["Si", 0.5, 0.5, 0.2179], ["Si", 0.6667, 0.8333, 0.2179], ["Si", 0.5, 1.0, 0.2179], ["Si", 0.6667, 0.3333, 0.2179], ["Si", 0.8333, 0.6667, 0.2179], ["Si", 0.8333, 0.1667, 0.2179], ["C", 0.1667, 0.6667, 0.2315], ["C", 0.3333, 0.0, 0.2315], ["C", 0.1667, 0.1667, 0.2315], ["C", 0.3333, 0.5, 0.2315], ["C", 0.5, 0.8333, 0.2315], ["C", 0.5, 0.3333, 0.2315], ["C", 0.6667, 0.6667, 0.2315], ["C", 0.8333, 0.0, 0.2315], ["C", 0.6667, 0.1667, 0.2315], ["C", 0.8333, 0.5, 0.2315], ["C", 0.0, 0.8333, 0.2315], ["C", 0.0, 0.3333, 0.2315], ["H", 0.1667, 0.6667, 0.2547], ["H", 0.3333, 0.0, 0.2547], ["H", 0.1667, 0.1667, 0.2547], ["H", 0.3333, 0.5, 0.2547], ["H", 0.5, 0.8333, 0.2547], ["H", 0.5, 0.3333, 0.2547], ["H", 0.6667, 0.6667, 0.2547], ["H", 0.8333, 0.0, 0.2547], ["H", 0.6667, 0.1667, 0.2547], ["H", 0.8333, 0.5, 0.2547], ["H", 0.0, 0.8333, 0.2547], ["H", 0.0, 0.3333, 0.2547], ["O", 0.3348, 0.6822, 0.6283], ["Hf", 0.5787, 0.7149, 0.8471], ["O", 0.8257, 0.1803, 0.6275], ["Hf", 0.9116, 0.5364, 0.7176], ["O", 0.5811, 0.6067, 0.7532], ["Hf", 0.1436, 0.6715, 0.6599], ["O", 0.9834, 0.9131, 0.91], ["O", 0.9164, 0.842, 0.7919], ["O", 0.6615, 0.3237, 0.9644], ["O", 0.3789, 0.5329, 0.8281], ["O", 0.2672, 0.8583, 0.6844], ["O", 0.4479, 0.3923, 0.6797], ["Hf", 0.7928, 0.9496, 0.7962], ["O", 0.6266, 0.4186, 0.7862], ["O", 0.322, 0.1736, 0.6275], ["O", 0.616, 0.6037, 0.8755], ["Hf", 0.9111, 0.989, 0.8785], ["Hf", 0.3259, 0.0198, 0.6566], ["O", 0.2179, 0.87, 0.7784], ["O", 0.2127, 0.087, 0.6794], ["O", 0.3403, 0.6692, 0.9629], ["O", 0.8079, 0.3561, 0.8552], ["O", 0.1644, 0.8472, 0.9618], ["O", 0.6257, 0.7162, 0.8021], ["O", 0.6474, 0.0139, 0.791], ["O", 0.8854, 0.9164, 0.6975], ["O", 0.8402, 0.1767, 0.9662], ["O", 0.8177, 0.1974, 0.6825], ["Ba", 0.7937, 0.3083, 0.8016], ["O", 0.2993, 0.1122, 0.9119], ["O", 0.7327, 0.4528, 0.6917], ["O", 0.1291, 0.6718, 0.7319], ["O", 0.2912, 0.6313, 0.6793], ["O", 0.1185, 0.6858, 0.8273], ["Hf", 0.4191, 0.5955, 0.7818], ["O", 0.8121, 0.6518, 0.6287], ["O", 0.8287, 0.359, 0.7395], ["O", 0.4879, 0.4815, 0.9624], ["Hf", 0.7084, 0.7598, 0.722], ["O", 0.4448, 0.9817, 0.7353], ["Ba", 0.9296, 0.183, 0.7304], ["Hf", 0.9963, 0.781, 0.8255], ["O", 0.8349, 0.669, 0.7356], ["O", 0.8017, 0.6181, 0.833], ["O", 0.8387, 0.2855, 0.9167], ["O", 0.0191, 0.5038, 0.6281], ["Hf", 0.4387, 0.9403, 0.7789], ["O", 0.08, 0.3983, 0.8363], ["Hf", 0.9622, 0.3651, 0.8805], ["Hf", 0.9864, 0.3263, 0.6579], ["Hf", 0.7149, 0.472, 0.8697], ["O", 0.9632, 0.1557, 0.7904], ["O", 0.8343, 0.6358, 0.9618], ["Hf", 0.1336, 0.9921, 0.9396], ["O", 0.0065, 0.4888, 0.6828], ["O", 0.6709, 0.8793, 0.9633], ["O", 0.0272, 0.929, 0.8523], ["Ba", 0.11, 0.913, 0.7302], ["O", 0.3261, 0.1558, 0.965], ["O", 0.011, 0.2014, 0.8798], ["O", 0.1515, 0.3259, 0.6284], ["O", 0.5131, 0.1543, 0.6754], ["Hf", 0.2467, 0.6162, 0.8441], ["O", 0.0103, 0.027, 0.9659], ["O", 0.7637, 0.9139, 0.8419], ["O", 0.5459, 0.067, 0.9124], ["O", 0.6534, 0.8343, 0.6289], ["Hf", 0.2606, 0.2743, 0.6615], ["O", 0.518, 0.7184, 0.7063], ["Hf", 0.15, 0.3105, 0.8071], ["O", 0.7751, 0.9143, 0.7515], ["O", 0.9881, 0.9818, 0.6294], ["Hf", 0.4975, 0.7044, 0.6602], ["Ba", 0.5435, 0.2744, 0.7299], ["O", 0.176, 0.4811, 0.7802], ["Hf", 0.3728, 0.7873, 0.7138], ["O", 0.6136, 0.3757, 0.9102], ["Ba", 0.3048, 0.7715, 0.9201], ["Hf", 0.4378, 0.2854, 0.8088], ["Hf", 0.7029, 0.0562, 0.9352], ["Hf", 0.6449, 0.0962, 0.6582], ["O", 0.5133, 0.0261, 0.9639], ["O", 0.5321, 0.3375, 0.8469], ["O", 0.6632, 0.34, 0.6289], ["Hf", 0.8345, 0.4601, 0.937], ["O", 0.4851, 0.0174, 0.6258], ["O", 0.1093, 0.2855, 0.6839], ["O", 0.741, 0.9493, 0.9043], ["O", 0.1777, 0.8391, 0.6284], ["O", 0.9361, 0.5965, 0.7816], ["O", 0.4332, 0.7497, 0.8655], ["Ba", 0.6626, 0.6835, 0.9303], ["Hf", 0.1458, 0.6581, 0.7781], ["O", 0.4609, 0.1323, 0.7905], ["O", 0.5374, 0.9029, 0.6743], ["Hf", 0.4913, 0.1907, 0.9337], ["O", 0.3613, 0.7458, 0.8049], ["O", 0.4892, 0.5121, 0.6292], ["Hf", 0.7535, 0.626, 0.7799], ["O", 0.1585, 0.5439, 0.8843], ["O", 0.9979, 0.4996, 0.9633], ["O", 0.2405, 0.2132, 0.8278], ["O", 0.3794, 0.7252, 0.7544], ["Ba", 0.3148, 0.3196, 0.8801], ["O", 0.3416, 0.3707, 0.7808], ["Hf", 0.8938, 0.8259, 0.6606], ["O", 0.6814, 0.6791, 0.6732], ["O", 0.9933, 0.7288, 0.6773], ["O", 0.8942, 0.552, 0.8981], ["Hf", 0.6388, 0.4745, 0.6581]]}, "structure_after_r2scan": {"lattice_angstrom": [[9.228, 5.328, 0.0], [-9.228, 5.328, 0.0], [0.0, 0.0, 46.223]], "sites_fractional": [["Si", 0.0019, 0.4991, 0.5927], ["Si", 0.1669, 0.8327, 0.593], ["Si", 0.997, 0.9959, 0.5948], ["Si", 0.1643, 0.3311, 0.5929], ["Si", 0.333, 0.6691, 0.5933], ["Si", 0.3315, 0.1673, 0.5923], ["Si", 0.4982, 0.5037, 0.5936], ["Si", 0.6634, 0.8357, 0.5944], ["Si", 0.4967, 0.0, 0.5909], ["Si", 0.6652, 0.3336, 0.5931], ["Si", 0.83, 0.6628, 0.5935], ["Si", 0.8318, 0.1671, 0.5916], ["C", 0.1664, 0.6671, 0.5794], ["C", 0.3304, 0.0005, 0.5788], ["C", 0.1632, 0.1641, 0.5799], ["C", 0.3308, 0.5, 0.58], ["C", 0.4988, 0.8337, 0.579], ["C", 0.4985, 0.3356, 0.5799], ["C", 0.6657, 0.6688, 0.5802], ["C", 0.8324, 0.9992, 0.5803], ["C", 0.665, 0.1673, 0.5789], ["C", 0.8337, 0.4989, 0.5797], ["C", 0.9983, 0.8308, 0.5804], ["C", 0.9997, 0.3326, 0.579], ["Si", 0.1666, 0.6668, 0.5385], ["Si", 0.3324, 0.9999, 0.5381], ["Si", 0.1656, 0.1658, 0.5387], ["Si", 0.3329, 0.5, 0.5388], ["Si", 0.4999, 0.833, 0.5384], ["Si", 0.4997, 0.334, 0.5387], ["Si", 0.6664, 0.6673, 0.5389], ["Si", 0.8331, 0.9992, 0.5389], ["Si", 0.6665, 0.167, 0.5382], ["Si", 0.8336, 0.4999, 0.5387], ["Si", 0.9996, 0.8327, 0.5389], ["Si", 0.0001, 0.3332, 0.5382], ["C", 0.1667, 0.5, 0.5249], ["C", 0.3333, 0.8333, 0.5249], ["C", 0.1667, 1.0, 0.5249], ["C", 0.3333, 0.3333, 0.5249], ["C", 0.5, 0.6667, 0.5249], ["C", 0.5, 0.1667, 0.5249], ["C", 0.6667, 0.5, 0.5249], ["C", 0.8333, 0.8333, 0.5249], ["C", 0.6667, 1.0, 0.5249], ["C", 0.8333, 0.3333, 0.5249], ["C", 0.0, 0.6667, 0.5249], ["C", 0.0, 0.1667, 0.5249], ["Si", 0.1667, 0.5, 0.4839], ["Si", 0.3333, 0.8333, 0.4839], ["Si", 0.1667, 1.0, 0.4839], ["Si", 0.3333, 0.3333, 0.4839], ["Si", 0.5, 0.6667, 0.4839], ["Si", 0.5, 0.1667, 0.4839], ["Si", 0.6667, 0.5, 0.4839], ["Si", 0.8333, 0.8333, 0.4839], ["Si", 0.6667, 1.0, 0.4839], ["Si", 0.8333, 0.3333, 0.4839], ["Si", 0.0, 0.6667, 0.4839], ["Si", 0.0, 0.1667, 0.4839], ["C", 0.1667, 0.6667, 0.4703], ["C", 0.3333, 0.0, 0.4703], ["C", 0.1667, 0.1667, 0.4703], ["C", 0.3333, 0.5, 0.4703], ["C", 0.5, 0.8333, 0.4703], ["C", 0.5, 0.3333, 0.4703], ["C", 0.6667, 0.6667, 0.4703], ["C", 0.8333, 0.0, 0.4703], ["C", 0.6667, 0.1667, 0.4703], ["C", 0.8333, 0.5, 0.4703], ["C", 0.0, 0.8333, 0.4703], ["C", 0.0, 0.3333, 0.4703], ["Si", 0.1667, 0.6667, 0.4294], ["Si", 0.3333, 0.0, 0.4294], ["Si", 0.1667, 0.1667, 0.4294], ["Si", 0.3333, 0.5, 0.4294], ["Si", 0.5, 0.8333, 0.4294], ["Si", 0.5, 0.3333, 0.4294], ["Si", 0.6667, 0.6667, 0.4294], ["Si", 0.8333, 0.0, 0.4294], ["Si", 0.6667, 0.1667, 0.4294], ["Si", 0.8333, 0.5, 0.4294], ["Si", 0.0, 0.8333, 0.4294], ["Si", 0.0, 0.3333, 0.4294], ["C", 1.0, 0.5, 0.416], ["C", 0.1667, 0.8333, 0.416], ["C", 0.0, 0.0, 0.416], ["C", 0.1667, 0.3333, 0.416], ["C", 0.3333, 0.6667, 0.416], ["C", 0.3333, 0.1667, 0.416], ["C", 0.5, 0.5, 0.416], ["C", 0.6667, 0.8333, 0.416], ["C", 0.5, 1.0, 0.416], ["C", 0.6667, 0.3333, 0.416], ["C", 0.8333, 0.6667, 0.416], ["C", 0.8333, 0.1667, 0.416], ["Si", 1.0, 0.5, 0.375], ["Si", 0.1667, 0.8333, 0.375], ["Si", 0.0, 0.0, 0.375], ["Si", 0.1667, 0.3333, 0.375], ["Si", 0.3333, 0.6667, 0.375], ["Si", 0.3333, 0.1667, 0.375], ["Si", 0.5, 0.5, 0.375], ["Si", 0.6667, 0.8333, 0.375], ["Si", 0.5, 1.0, 0.375], ["Si", 0.6667, 0.3333, 0.375], ["Si", 0.8333, 0.6667, 0.375], ["Si", 0.8333, 0.1667, 0.375], ["C", 0.1667, 0.6667, 0.3613], ["C", 0.3333, 0.0, 0.3613], ["C", 0.1667, 0.1667, 0.3613], ["C", 0.3333, 0.5, 0.3613], ["C", 0.5, 0.8333, 0.3613], ["C", 0.5, 0.3333, 0.3613], ["C", 0.6667, 0.6667, 0.3613], ["C", 0.8333, 0.0, 0.3613], ["C", 0.6667, 0.1667, 0.3613], ["C", 0.8333, 0.5, 0.3613], ["C", 0.0, 0.8333, 0.3613], ["C", 0.0, 0.3333, 0.3613], ["H", 0.1667, 0.6667, 0.3382], ["H", 0.3333, 0.0, 0.3382], ["H", 0.1667, 0.1667, 0.3382], ["H", 0.3333, 0.5, 0.3382], ["H", 0.5, 0.8333, 0.3382], ["H", 0.5, 0.3333, 0.3382], ["H", 0.6667, 0.6667, 0.3382], ["H", 0.8333, 0.0, 0.3382], ["H", 0.6667, 0.1667, 0.3382], ["H", 0.8333, 0.5, 0.3382], ["H", 0.0, 0.8333, 0.3382], ["H", 0.0, 0.3333, 0.3382], ["Si", 0.0031, 0.5011, 0.9991], ["Si", 0.1679, 0.833, 0.999], ["Si", 0.9987, 0.0011, 0.0004], ["Si", 0.1695, 0.3349, 0.0073], ["Si", 0.3356, 0.6685, 0.9977], ["Si", 0.3371, 0.1663, 0.0002], ["Si", 0.4996, 0.4962, 0.9969], ["Si", 0.6673, 0.8392, 0.9981], ["Si", 0.5028, 0.0023, 0.9998], ["Si", 0.6673, 0.3301, 0.0005], ["Si", 0.8337, 0.6587, 0.9975], ["Si", 0.8344, 0.1657, 0.001], ["C", 0.1682, 0.6673, 0.0125], ["C", 0.3337, 0.9988, 0.0135], ["C", 0.1692, 0.1668, 0.0138], ["C", 0.3363, 0.5019, 0.013], ["C", 0.5006, 0.8341, 0.0129], ["C", 0.5016, 0.3328, 0.0132], ["C", 0.668, 0.6677, 0.0106], ["C", 0.8341, 0.9998, 0.0141], ["C", 0.6685, 0.1665, 0.0145], ["C", 0.8346, 0.4968, 0.0135], ["C", 0.9993, 0.8316, 0.0121], ["C", 0.0019, 0.3343, 0.0138], ["Si", 0.167, 0.6674, 0.0537], ["Si", 0.3337, 0.9994, 0.0542], ["Si", 0.1673, 0.1663, 0.0552], ["Si", 0.3347, 0.5012, 0.0546], ["Si", 0.5, 0.8336, 0.0537], ["Si", 0.5007, 0.3334, 0.054], ["Si", 0.6672, 0.667, 0.0528], ["Si", 0.8325, 0.9988, 0.0544], ["Si", 0.6665, 0.1662, 0.0546], ["Si", 0.8335, 0.4997, 0.0541], ["Si", 0.9989, 0.832, 0.0536], ["Si", 0.9998, 0.3338, 0.0551], ["C", 0.1667, 0.5, 0.068], ["C", 0.3333, 0.8333, 0.068], ["C", 0.1667, 1.0, 0.068], ["C", 0.3333, 0.3333, 0.068], ["C", 0.5, 0.6667, 0.068], ["C", 0.5, 0.1667, 0.068], ["C", 0.6667, 0.5, 0.068], ["C", 0.8333, 0.8333, 0.068], ["C", 0.6667, 1.0, 0.068], ["C", 0.8333, 0.3333, 0.068], ["C", 0.0, 0.6667, 0.068], ["C", 0.0, 0.1667, 0.068], ["Si", 0.1667, 0.5, 0.1089], ["Si", 0.3333, 0.8333, 0.1089], ["Si", 0.1667, 1.0, 0.1089], ["Si", 0.3333, 0.3333, 0.1089], ["Si", 0.5, 0.6667, 0.1089], ["Si", 0.5, 0.1667, 0.1089], ["Si", 0.6667, 0.5, 0.1089], ["Si", 0.8333, 0.8333, 0.1089], ["Si", 0.6667, 1.0, 0.1089], ["Si", 0.8333, 0.3333, 0.1089], ["Si", 0.0, 0.6667, 0.1089], ["Si", 0.0, 0.1667, 0.1089], ["C", 0.1667, 0.6667, 0.1226], ["C", 0.3333, 0.0, 0.1226], ["C", 0.1667, 0.1667, 0.1226], ["C", 0.3333, 0.5, 0.1226], ["C", 0.5, 0.8333, 0.1226], ["C", 0.5, 0.3333, 0.1226], ["C", 0.6667, 0.6667, 0.1226], ["C", 0.8333, 0.0, 0.1226], ["C", 0.6667, 0.1667, 0.1226], ["C", 0.8333, 0.5, 0.1226], ["C", 0.0, 0.8333, 0.1226], ["C", 0.0, 0.3333, 0.1226], ["Si", 0.1667, 0.6667, 0.1634], ["Si", 0.3333, 0.0, 0.1634], ["Si", 0.1667, 0.1667, 0.1634], ["Si", 0.3333, 0.5, 0.1634], ["Si", 0.5, 0.8333, 0.1634], ["Si", 0.5, 0.3333, 0.1634], ["Si", 0.6667, 0.6667, 0.1634], ["Si", 0.8333, 0.0, 0.1634], ["Si", 0.6667, 0.1667, 0.1634], ["Si", 0.8333, 0.5, 0.1634], ["Si", 0.0, 0.8333, 0.1634], ["Si", 0.0, 0.3333, 0.1634], ["C", 1.0, 0.5, 0.1769], ["C", 0.1667, 0.8333, 0.1769], ["C", 0.0, 0.0, 0.1769], ["C", 0.1667, 0.3333, 0.1769], ["C", 0.3333, 0.6667, 0.1769], ["C", 0.3333, 0.1667, 0.1769], ["C", 0.5, 0.5, 0.1769], ["C", 0.6667, 0.8333, 0.1769], ["C", 0.5, 1.0, 0.1769], ["C", 0.6667, 0.3333, 0.1769], ["C", 0.8333, 0.6667, 0.1769], ["C", 0.8333, 0.1667, 0.1769], ["Si", 1.0, 0.5, 0.2179], ["Si", 0.1667, 0.8333, 0.2179], ["Si", 0.0, 0.0, 0.2179], ["Si", 0.1667, 0.3333, 0.2179], ["Si", 0.3333, 0.6667, 0.2179], ["Si", 0.3333, 0.1667, 0.2179], ["Si", 0.5, 0.5, 0.2179], ["Si", 0.6667, 0.8333, 0.2179], ["Si", 0.5, 1.0, 0.2179], ["Si", 0.6667, 0.3333, 0.2179], ["Si", 0.8333, 0.6667, 0.2179], ["Si", 0.8333, 0.1667, 0.2179], ["C", 0.1667, 0.6667, 0.2315], ["C", 0.3333, 0.0, 0.2315], ["C", 0.1667, 0.1667, 0.2315], ["C", 0.3333, 0.5, 0.2315], ["C", 0.5, 0.8333, 0.2315], ["C", 0.5, 0.3333, 0.2315], ["C", 0.6667, 0.6667, 0.2315], ["C", 0.8333, 0.0, 0.2315], ["C", 0.6667, 0.1667, 0.2315], ["C", 0.8333, 0.5, 0.2315], ["C", 0.0, 0.8333, 0.2315], ["C", 0.0, 0.3333, 0.2315], ["H", 0.1667, 0.6667, 0.2547], ["H", 0.3333, 0.0, 0.2547], ["H", 0.1667, 0.1667, 0.2547], ["H", 0.3333, 0.5, 0.2547], ["H", 0.5, 0.8333, 0.2547], ["H", 0.5, 0.3333, 0.2547], ["H", 0.6667, 0.6667, 0.2547], ["H", 0.8333, 0.0, 0.2547], ["H", 0.6667, 0.1667, 0.2547], ["H", 0.8333, 0.5, 0.2547], ["H", 0.0, 0.8333, 0.2547], ["H", 0.0, 0.3333, 0.2547], ["O", 0.3361, 0.677, 0.6288], ["Hf", 0.5883, 0.6987, 0.8461], ["O", 0.8296, 0.1728, 0.6272], ["Hf", 0.9179, 0.5147, 0.718], ["O", 0.592, 0.5791, 0.7535], ["Hf", 0.151, 0.6606, 0.6593], ["O", 0.993, 0.8885, 0.9106], ["O", 0.9311, 0.8193, 0.7898], ["O", 0.6641, 0.3203, 0.9644], ["O", 0.3964, 0.5055, 0.8283], ["O", 0.2812, 0.8445, 0.684], ["O", 0.4544, 0.3819, 0.6785], ["Hf", 0.8044, 0.923, 0.7952], ["O", 0.6406, 0.3905, 0.7852], ["O", 0.3256, 0.1634, 0.6282], ["O", 0.644, 0.5966, 0.873], ["Hf", 0.9263, 0.9591, 0.8779], ["Hf", 0.3393, 0.0106, 0.6571], ["O", 0.2207, 0.8373, 0.7838], ["O", 0.2311, 0.0805, 0.6817], ["O", 0.3381, 0.6664, 0.9633], ["O", 0.836, 0.3444, 0.8565], ["O", 0.168, 0.8414, 0.9629], ["O", 0.6412, 0.6904, 0.802], ["O", 0.6628, 0.9934, 0.791], ["O", 0.8951, 0.9007, 0.6989], ["O", 0.8393, 0.1704, 0.9665], ["O", 0.8217, 0.173, 0.6817], ["Ba", 0.8099, 0.2891, 0.8021], ["O", 0.3096, 0.0882, 0.9122], ["O", 0.738, 0.4426, 0.6922], ["O", 0.1418, 0.6531, 0.7311], ["O", 0.2915, 0.6092, 0.6792], ["O", 0.1235, 0.6392, 0.8253], ["Hf", 0.4339, 0.5699, 0.782], ["O", 0.8193, 0.6506, 0.6291], ["O", 0.8347, 0.3327, 0.7381], ["O", 0.4891, 0.4832, 0.9627], ["Hf", 0.71, 0.7301, 0.7214], ["O", 0.4442, 0.9516, 0.7375], ["Ba", 0.9276, 0.1481, 0.729], ["Hf", 0.0279, 0.7642, 0.8215], ["O", 0.8458, 0.6507, 0.7352], ["O", 0.8301, 0.5937, 0.8288], ["O", 0.8588, 0.2798, 0.9164], ["O", 0.0199, 0.4961, 0.6283], ["Hf", 0.4514, 0.9127, 0.7809], ["O", 0.0997, 0.3582, 0.8382], ["Hf", 0.9817, 0.3295, 0.8805], ["Hf", 0.9885, 0.3131, 0.6579], ["Hf", 0.7416, 0.4642, 0.8682], ["O", 0.9789, 0.1261, 0.7899], ["O", 0.8352, 0.6287, 0.9626], ["Hf", 0.1403, 0.9835, 0.9403], ["O", 0.0117, 0.476, 0.6826], ["O", 0.6731, 0.8683, 0.9628], ["O", 0.0391, 0.8907, 0.8515], ["Ba", 0.1184, 0.8914, 0.7309], ["O", 0.3303, 0.1533, 0.9647], ["O", 0.0363, 0.17, 0.882], ["O", 0.1563, 0.3196, 0.6289], ["O", 0.5309, 0.1268, 0.6756], ["Hf", 0.2558, 0.5808, 0.8437], ["O", 0.0137, 0.0206, 0.9654], ["O", 0.777, 0.8963, 0.8411], ["O", 0.5594, 0.0487, 0.9129], ["O", 0.6513, 0.8431, 0.6302], ["Hf", 0.2631, 0.2597, 0.6618], ["O", 0.5098, 0.6755, 0.7076], ["Hf", 0.1659, 0.278, 0.8067], ["O", 0.7711, 0.883, 0.7511], ["O", 0.9926, 0.981, 0.6304], ["Hf", 0.4953, 0.6799, 0.6606], ["Ba", 0.5512, 0.2448, 0.7279], ["O", 0.1909, 0.4581, 0.7834], ["Hf", 0.3758, 0.7601, 0.7144], ["O", 0.6216, 0.3533, 0.909], ["Ba", 0.3062, 0.7596, 0.9192], ["Hf", 0.456, 0.2619, 0.8088], ["Hf", 0.7178, 0.0426, 0.9346], ["Hf", 0.652, 0.0538, 0.6572], ["O", 0.5142, 0.022, 0.9645], ["O", 0.5556, 0.3217, 0.846], ["O", 0.6624, 0.3389, 0.6283], ["Hf", 0.8385, 0.4487, 0.9365], ["O", 0.4902, 0.0051, 0.6262], ["O", 0.1102, 0.2682, 0.684], ["O", 0.7623, 0.9383, 0.9039], ["O", 0.1806, 0.8341, 0.629], ["O", 0.9481, 0.5653, 0.7774], ["O", 0.436, 0.711, 0.8678], ["Ba", 0.6704, 0.67, 0.9292], ["Hf", 0.1577, 0.6286, 0.7767], ["O", 0.4725, 0.1008, 0.7935], ["O", 0.5431, 0.8737, 0.6785], ["Hf", 0.4995, 0.1718, 0.9341], ["O", 0.3927, 0.7274, 0.8078], ["O", 0.4974, 0.5151, 0.6296], ["Hf", 0.7679, 0.5998, 0.7797], ["O", 0.1603, 0.5189, 0.8842], ["O", 0.9989, 0.4927, 0.9639], ["O", 0.258, 0.1846, 0.828], ["O", 0.3812, 0.6972, 0.7561], ["Ba", 0.3429, 0.3001, 0.8794], ["O", 0.3551, 0.3441, 0.7808], ["Hf", 0.9085, 0.8203, 0.6612], ["O", 0.6928, 0.6749, 0.6734], ["O", 0.0044, 0.7207, 0.6779], ["O", 0.8916, 0.5609, 0.9002], ["Hf", 0.6491, 0.4698, 0.658]]}, "definitions": "The barrier for holes is the channel's valence edge less the insulator's, and that for electrons is the insulator's conduction edge less the channel's. By our own rule, the glass's valence edge passes over one filled level for every 20 anions, which in oxides usually puts it 0.2 to 0.7 eV under the highest, and with nitrogen can put it further. Its conduction edge passes over up to as many empty levels that are spread over fewer than ten atoms.", "run_times": ["r²SCAN and HSE06 on the channel's crystal (8 atoms): 8 s on 16 vCPUs (Intel Xeon).", "melt, quench and vibrations of the glass with PET-MAD, 6 runs (98 atoms): 853 to 956 s each on 4 vCPUs (Intel Xeon).", "r²SCAN relaxation of the glass in the DFT code, 6 runs (98 atoms): 169 to 1,075 s each on 16 vCPUs (AMD EPYC, Intel Xeon).", "levels of the glass in the DFT code, once with HSE06 and twice with dielectric-dependent PBE0, 6 runs (98 atoms): 490 to 875 s each on 16 vCPUs (AMD EPYC, Intel Xeon).", "melt and quench of the insulator on the channel with PET-MAD, 10 runs (278 atoms): 714 to 2,203 s each on 16 vCPUs (AMD EPYC, Intel Xeon).", "r²SCAN relaxation of the stack in the DFT code, 10 runs (374 atoms): 234 to 487 s each on 16 vCPUs (AMD EPYC, Intel Xeon)."]}